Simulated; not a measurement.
{"formula": "V2O3F", "space_group": "Amm2", "property": "band gap", "method": {"name": "HSE06, without phonons or spin–orbit coupling", "program": "dft", "known_error": "In our tests on seven magnetic oxides of Ti or V, HSE06's gap was 0.9 to 2.2 eV wider than the measured one."}, "notes": ["The least direct gap is taken within one spin.", "HSE06's band edges were sought on its k-mesh, at points where the ground state's bands lie at or near their edges, and where its own levels pointed to a narrower gap. So a place that symmetry doesn't fix is usually taken from those bands, and is only rough.", "HSE06 can hold up moments and open a false gap in a compound that is really a metal, as many with one d electron or a mixed valence are.", "Coordinates of k are in the reciprocal axes of the conventional cell.", "The remaining notes are on the crystal's structure and ground state.", "r²SCAN+U can choose the wrong magnetic order, or give one to a crystal that really has none."], "structure": {"cell": {"a": 8.885, "b": 6.28, "c": 6.844}, "sites": [["V", "2a", 0, 0, 0], ["V", "2b", 0.5, 0, 0.4529], ["V", "4c", 0.1671, 0, 0.4469], ["V", "4c", 0.3329, 0, 0.898], ["O", "2a", 0, 0, 0.2524], ["O", "4c", 0.334, 0, 0.6435], ["O", "4e", 0.5, 0.1937, 0.9438], ["O", "8f", 0.1663, 0.1934, 0.9483], ["F", "2a", 0, 0, 0.6419], ["F", "4c", 0.3325, 0, 0.2513]], "relaxed_in": "r²SCAN+U (U = 1 eV on V)", "starting_structure": "a calculated one from the Materials Project"}, "values": {"band_gap_eV": 2.12, "gap_type": "indirect", "valence_top_at": "zone-boundary point k = (0.5, 0, 1)", "conduction_bottom_at": "near k = (0.13, 0.42, 0)", "least_direct_gap_eV": 2.17, "least_direct_gap_at": "near k = (0.48, 0.5, 0.5)", "sizes_of_the_largest_moments_within_atomic_spheres_μB": {"V": 1.5}}, "ground_state": {"method": "r²SCAN+U", "program": "dft", "energy_above_hull_meV_per_atom": 2, "band_gap_eV": 0.74, "magnetic_order": "ferromagnetic"}, "notes_on_the_results": {"notes": ["Both edges belong to the majority spin."]}, "run_times": {"this_property": ["HSE06 single point with band energies (18 atoms, 63 k-points, bands at 9 k-points, spin-polarised): 3.0 min on 16 vCPUs (Intel Xeon)."]}}